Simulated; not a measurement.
{"material": "HfRh on N-terminated diamond(110)", "family": "contacts to diamond", "design": {"semiconductor": "diamond", "face": "(110)", "contact": "HfRh", "termination": "N"}, "name": "HfRh on N-terminated diamond(110)", "semiconductor": "diamond", "semiconductor_face": "(110)", "contact": "HfRh", "contact_structure": "relaxed from COD 1522742", "contact_space_group": "Pm-3m", "spin": "none, so any magnetic order is left out", "terminating_element": "N", "segregated_element": null, "method": "Periodic cells of alternating semiconductor and contact, each with two interfaces and its own orientation of the contact, which takes the strain. The learned potential PET-MAD chose each cell's endings and arrangement. Our DFT code then relaxed all but the semiconductor's middle in r²SCAN (PAW, 480 eV). A barrier joins r²SCAN's Fermi level to the bulk's HSE06 band edges through the electrostatic potential in that middle, with spin–orbit coupling in the valence edge. It and the interface energy are means of the cell's two interfaces. The interface energy is against the bulk semiconductor and the strained contact, whose strain energy is the learned potential's, at the chemical potentials given, which are in the middle of any range that is left free, and against the pure element for any added atoms. That with no reservoir has each cell at the potentials that favour it least, of those that the two crystals allow. A relaxation has settled once its forces are under 0.12 eV/Å and the next step promises under 0.03 eV, or once they are under 0.35 eV/Å and two steps have gained under 0.03 eV.", "check_against_measurements": {"summary": "This method failed its comparison with measurements on such contacts. Against published hole barriers of 38 contacts on bare or terminated diamond, it was 0.62 eV off (root mean square), and 0.31 eV too high on average. The difference between two contacts or terminations was 0.66 eV off, which ties with the 0.67 eV of predicting none. Compounds and interface energies are unchecked. That comparison came before terminated faces were made to keep their order, and a rerun of most of those cases was no better. The calculated gap is 5.30 eV, against a measured 5.47 (as quoted by Baumann and Nemanich, Journal of Applied Physics 83, 2072, 1998). So these values are this method's, and aren't known to be a real contact's.", "properties": {}}, "notes": ["with one cell, the barrier is that of the arrangement found, and another search could give a different one", "every interface is clean and at 0 K; the search lets the outer 3 to 4 Å of each crystal mix, which for a reactive metal can take up most or all of the contact, as that may be only 11 Å thick", "the search is short and can miss the lowest arrangement, and the barriers have no image lowering or band bending", "the k-mesh is shifted to leave out the zone's centre, so states at a band's very edge aren't sampled; a negative barrier means that the Fermi level lies in the band, and its size is rough", "VASP supplied the band edges' small steps from the k-mesh to the true extrema, and the spin–orbit shift", "each face has one terminating atom for each of its outer atoms, and the search favoured arrangements that keep that layer on it under the contact"], "electron_barrier_eV": 2.46, "hole_barrier_eV": 2.84, "hse06_band_gap_eV": 5.3, "interface_energy_J_per_m2": 3.87, "interface_energy_with_no_reservoir_J_per_m2": 4.52, "values_are": "means over the cells", "cells_without_a_result": 0, "barrier_standard_error_eV": 0.17, "barrier_standard_error_is": "from the 0.17 eV by which such a contact's cells usually scatter", "chemical_potentials_against_the_elements_eV": {"C": 0.0, "Hf": -0.87, "Rh": -0.87}, "cells": [{"contact_face": "(100)", "contact_strains_percent": [3.8, -2.1], "area_angstrom2": 53.8, "formula": "C168Hf25N24Rh20", "electron_barrier_eV": 2.46, "hole_barrier_eV": 2.84, "interface_energy_J_per_m2": 3.87, "k_mesh": [4, 4, 1], "largest_force_eV_per_angstrom": 0.219, "relaxation_settled": true, "thickest_mixed_layer_angstrom": 0.0, "contact_atoms": 45, "contact_atoms_over_3.6_angstrom_from_the_semiconductors": 35, "structure_from_the_learned_potential": {"lattice_angstrom": [[0.0, 7.121, 0.0], [-7.553, 0.0, 0.0], [-1.623, 1.154, 35.276]], "species": ["Hf", "Hf", "Hf", "Hf", "Hf", "Rh", "Rh", "Rh", "Rh", "Rh", "Hf", "Hf", "Hf", "Hf", "Hf", "N", "N", "N", "N", "N", "N", "N", "N", "N", "N", "N", "N", "C", "C", "C", "C", "C", "C", "C", "C", "C", "C", "C", "C", "C", "C", "C", "C", "C", "C", "C", "C", "C", "C", "C", "C", "C", "C", "C", "C", "C", "C", "C", "C", "C", "C", "C", "C", "C", "C", "C", "C", "C", "C", "C", "C", "C", "C", "C", "C", "C", "C", "C", "C", "C", "C", "C", "C", "C", "C", "C", "C", "C", "C", "C", "C", "C", "C", "C", "C", "C", "C", "C", "C", "C", "C", "C", "C", "C", "C", "C", "C", "C", "C", "C", "C", "C", "C", "C", "C", "C", "C", "C", "C", "C", "C", "C", "C", "C", "C", "C", "C", "C", "C", "C", "C", "C", "C", "C", "C", "C", "C", "C", "C", "C", "C", "C", "C", "C", "C", "C", "C", "C", "C", "C", "C", "C", "C", "C", "C", "C", "C", "C", "C", "C", "C", "C", "C", "C", "C", "C", "C", "C", "C", "C", "C", "C", "C", "C", "C", "C", "C", "C", "C", "C", "C", "C", "C", "C", "C", "C", "C", "C", "C", "C", "C", "C", "C", "C", "C", "N", "N", "N", "N", "N", "N", "N", "N", "N", "N", "N", "N", "Hf", "Hf", "Hf", "Hf", "Hf", "Rh", "Rh", "Rh", "Rh", "Rh", "Hf", "Hf", "Hf", "Hf", "Hf", "Rh", "Rh", "Rh", "Rh", "Rh", "Hf", "Hf", "Hf", "Hf", "Hf", "Rh", "Rh", "Rh", "Rh", "Rh"], "cartesian_positions_angstrom": [[-7.395, 6.105, -13.143], [-1.388, 1.877, -13.131], [-4.385, 0.426, -13.097], [-2.884, 4.738, -13.085], [-5.909, 3.245, -13.094], [-3.644, 2.621, -11.607], [-2.007, 6.903, -11.602], [-5.177, 5.367, -11.606], [-6.747, 1.069, -11.613], [-0.612, 3.988, -11.58], [-4.399, 0.427, -9.871], [-1.54, 2.022, -9.843], [-7.278, 5.971, -9.841], [-2.856, 4.98, -9.8], [-5.961, 2.99, -9.792], [-3.2, 1.072, -8.259], [-5.616, 6.945, -8.257], [-1.97, 3.398, -8.206], [-2.935, 6.846, -8.221], [-5.884, 1.172, -8.228], [-1.605, 4.69, -8.152], [-6.839, 4.6, -8.207], [-7.211, 3.311, -8.153], [-4.726, 3.441, -8.114], [-4.087, 4.558, -8.109], [-0.416, 6.956, -8.088], [-0.848, 1.039, -8.091], [-3.56, 1.786, -6.967], [-5.259, 6.212, -6.966], [-2.712, 6.215, -6.91], [-2.319, 2.682, -6.913], [-6.493, 5.305, -6.907], [-1.443, 5.344, -6.879], [-6.104, 1.782, -6.905], [-3.95, 5.322, -6.89], [-4.864, 2.675, -6.894], [-7.369, 2.658, -6.881], [-1.067, 1.76, -6.85], [-0.184, 6.233, -6.853], [-3.746, 0.885, -5.701], [-5.067, -0.004, -5.699], [-2.548, 0.003, -5.682], [-2.492, 3.563, -5.673], [-6.265, 0.881, -5.674], [-6.318, 4.436, -5.662], [-1.282, 4.442, -5.659], [-7.525, 3.552, -5.656], [-3.805, 4.45, -5.643], [-5.001, 3.55, -5.649], [-1.231, 0.88, -5.636], [-0.02, 7.114, -5.642], [-3.782, 1.776, -4.423], [-5.029, 6.233, -4.42], [-2.517, 6.234, -4.408], [-2.524, 2.666, -4.405], [-6.287, 5.343, -4.41], [-1.254, 5.341, -4.409], [-0.001, 2.664, -4.402], [-6.292, 1.78, -4.406], [-3.774, 5.345, -4.401], [-5.036, 2.668, -4.401], [-1.263, 1.78, -4.396], [-7.547, 6.23, -4.393], [0.0, 0.0, -3.147], [-1.259, 4.451, -3.147], [0.0, 3.561, -3.147], [-1.259, 0.89, -3.147], [-5.036, 0.0, -3.147], [-6.294, 4.451, -3.147], [-5.036, 3.561, -3.147], [-6.294, 0.89, -3.147], [-2.518, 0.0, -3.147], [-3.777, 4.451, -3.147], [-2.518, 3.561, -3.147], [-3.777, 0.89, -3.147], [-6.294, 1.78, -1.888], [0.0, 6.231, -1.888], [-6.294, 5.341, -1.888], [0.0, 2.67, -1.888], [-3.777, 1.78, -1.888], [-5.036, 6.231, -1.888], [-3.777, 5.341, -1.888], [-5.036, 2.67, -1.888], [-1.259, 1.78, -1.888], [-2.518, 6.231, -1.888], [-1.259, 5.341, -1.888], [-2.518, 2.67, -1.888], [-5.036, 3.561, -0.629], [-6.294, 0.89, -0.629], [-5.036, 0.0, -0.629], [-6.294, 4.451, -0.629], [-2.518, 3.561, -0.629], [-3.777, 0.89, -0.629], [-2.518, 0.0, -0.629], [-3.777, 4.451, -0.629], [0.0, 3.561, -0.629], [-1.259, 0.89, -0.629], [0.0, 0.0, -0.629], [-1.259, 4.451, -0.629], [-3.777, 5.341, 0.629], [-5.036, 2.67, 0.629], [-3.777, 1.78, 0.629], [-5.036, 6.231, 0.629], [-1.259, 5.341, 0.629], [-2.518, 2.67, 0.629], [-1.259, 1.78, 0.629], [-2.518, 6.231, 0.629], [-6.294, 5.341, 0.629], [-7.553, 2.67, 0.629], [-6.294, 1.78, 0.629], [-7.553, 6.231, 0.629], [-2.518, 0.0, 1.888], [-3.777, 4.451, 1.888], [-2.518, 3.561, 1.888], [-3.777, 0.89, 1.888], [0.0, 0.0, 1.888], [-1.259, 4.451, 1.888], [0.0, 3.561, 1.888], [-1.259, 0.89, 1.888], [-5.036, 0.0, 1.888], [-6.294, 4.451, 1.888], [-5.036, 3.561, 1.888], [-6.294, 0.89, 1.888], [-1.259, 1.78, 3.147], [-2.518, 6.231, 3.147], [-1.259, 5.341, 3.147], [-2.518, 2.67, 3.147], [-6.294, 1.78, 3.147], [-7.553, 6.231, 3.147], [-6.294, 5.341, 3.147], [-7.553, 2.67, 3.147], [-3.777, 1.78, 3.147], [-5.036, 6.231, 3.147], [-3.777, 5.341, 3.147], [-5.036, 2.67, 3.147], [0.003, 3.561, 4.4], [-2.522, 0.001, 4.398], [-1.256, 4.453, 4.401], [-2.518, 3.566, 4.392], [-1.257, 0.887, 4.394], [-3.782, 0.892, 4.407], [-7.544, 0.004, 4.401], [-6.288, 0.894, 4.411], [-3.781, 4.449, 4.404], [-5.04, 3.566, 4.408], [-5.038, -0.001, 4.416], [-6.295, 4.452, 4.416], [-1.255, 1.782, 5.633], [-1.25, 5.352, 5.643], [-2.518, 2.68, 5.638], [-2.517, 6.229, 5.648], [-7.55, 2.678, 5.657], [-3.778, 1.785, 5.657], [-6.292, 1.789, 5.666], [-3.786, 5.351, 5.659], [-7.54, 6.236, 5.658], [-5.034, 2.671, 5.668], [-6.283, 5.35, 5.687], [-5.038, 6.239, 5.696], [-1.256, 0.888, 6.874], [-1.258, 4.458, 6.872], [-2.523, 3.58, 6.874], [-2.518, 7.124, 6.888], [-7.545, 3.586, 6.904], [-3.78, 0.884, 6.91], [-6.298, 0.895, 6.931], [-3.787, 4.469, 6.92], [-7.546, -0.008, 6.915], [-5.029, 3.564, 6.941], [-6.275, 4.462, 6.974], [-5.044, 0.004, 6.984], [-2.501, 2.678, 8.091], [-1.272, 1.779, 8.098], [-1.253, 5.338, 8.126], [-0.007, 2.678, 8.122], [-2.527, 6.232, 8.138], [-3.765, 1.781, 8.146], [-6.319, 1.799, 8.187], [-0.007, 6.217, 8.199], [-3.769, 5.346, 8.216], [-5.02, 2.66, 8.224], [-6.282, 5.343, 8.315], [-5.041, 6.23, 8.314], [-2.438, 3.568, 9.311], [-1.307, 0.887, 9.318], [-1.203, 4.466, 9.351], [0.004, 3.524, 9.384], [-2.554, 7.097, 9.384], [-0.078, 0.006, 9.41], [-3.756, 0.925, 9.421], [-3.689, 4.423, 9.437], [-6.427, 0.952, 9.448], [-4.923, 3.512, 9.518], [-6.23, 4.306, 9.643], [-5.097, 0.208, 9.643], [-2.408, 2.675, 10.459], [-1.338, 1.782, 10.51], [-1.237, 5.38, 10.556], [-3.552, 1.863, 10.555], [-0.175, 2.634, 10.57], [-2.515, 6.118, 10.623], [-6.736, 1.706, 10.662], [-0.312, 6.435, 10.684], [-3.517, 5.137, 10.693], [-4.59, 2.732, 10.793], [-6.199, 4.68, 11.022], [-5.108, 0.016, 11.067], [-4.825, 5.635, 12.268], [-0.092, 4.415, 12.394], [-5.739, 1.51, 12.4], [-1.327, 0.254, 12.406], [-3.131, 3.124, 12.524], [-0.671, 2.296, 14.085], [-2.255, 5.167, 14.139], [-6.959, 6.546, 14.146], [-3.505, 0.933, 14.176], [-5.32, 3.652, 14.262], [-4.514, 5.882, 15.585], [-5.988, 1.541, 15.662], [-7.549, 4.416, 15.698], [-1.479, 0.174, 15.717], [-2.984, 3.024, 15.732], [-3.826, 0.864, 17.342], [-2.38, 5.197, 17.329], [-0.595, 2.267, 17.326], [-6.691, 6.533, 17.333], [-5.272, 3.723, 17.356], [-4.52, 5.848, 18.924], [-2.986, 2.997, 18.917], [-1.482, 0.16, 18.904], [-7.554, 4.445, 18.92], [-6.004, 1.585, 18.939], [-3.737, 0.888, 20.507], [-2.274, 5.146, 20.498], [-0.709, 2.279, 20.494], [-6.742, 6.55, 20.518], [-5.302, 3.732, 20.524]]}, "structure_relaxed_in_r2scan": {"lattice_angstrom": [[0.0, 7.121, 0.0], [-7.553, 0.0, 0.0], [-1.609, 1.158, 35.197]], "species": ["Hf", "Hf", "Hf", "Hf", "Hf", "Rh", "Rh", "Rh", "Rh", "Rh", "Hf", "Hf", "Hf", "Hf", "Hf", "N", "N", "N", "N", "N", "N", "N", "N", "N", "N", "N", "N", "C", "C", "C", "C", "C", "C", "C", "C", "C", "C", "C", "C", "C", "C", "C", "C", "C", "C", "C", "C", "C", "C", "C", "C", "C", "C", "C", "C", "C", "C", "C", "C", "C", "C", "C", "C", "C", "C", "C", "C", "C", "C", "C", "C", "C", "C", "C", "C", "C", "C", "C", "C", "C", "C", "C", "C", "C", "C", "C", "C", "C", "C", "C", "C", "C", "C", "C", "C", "C", "C", "C", "C", "C", "C", "C", "C", "C", "C", "C", "C", "C", "C", "C", "C", "C", "C", "C", "C", "C", "C", "C", "C", "C", "C", "C", "C", "C", "C", "C", "C", "C", "C", "C", "C", "C", "C", "C", "C", "C", "C", "C", "C", "C", "C", "C", "C", "C", "C", "C", "C", "C", "C", "C", "C", "C", "C", "C", "C", "C", "C", "C", "C", "C", "C", "C", "C", "C", "C", "C", "C", "C", "C", "C", "C", "C", "C", "C", "C", "C", "C", "C", "C", "C", "C", "C", "C", "C", "C", "C", "C", "C", "C", "C", "C", "C", "C", "C", "C", "N", "N", "N", "N", "N", "N", "N", "N", "N", "N", "N", "N", "Hf", "Hf", "Hf", "Hf", "Hf", "Rh", "Rh", "Rh", "Rh", "Rh", "Hf", "Hf", "Hf", "Hf", "Hf", "Rh", "Rh", "Rh", "Rh", "Rh", "Hf", "Hf", "Hf", "Hf", "Hf", "Rh", "Rh", "Rh", "Rh", "Rh"], "cartesian_positions_angstrom": [[-7.401, 6.116, -13.121], [-1.37, 1.885, -13.125], [-4.363, 0.412, -13.094], [-2.904, 4.737, -13.057], [-5.935, 3.253, -13.094], [-3.662, 2.554, -11.639], [-1.999, 6.91, -11.572], [-5.177, 5.399, -11.657], [-6.697, 1.103, -11.604], [-0.668, 4.011, -11.6], [-4.401, 0.443, -9.894], [-1.549, 2.047, -9.844], [-7.254, 5.968, -9.842], [-2.889, 4.994, -9.765], [-5.916, 3.023, -9.77], [-3.207, 1.047, -8.238], [-5.604, 6.962, -8.24], [-2.043, 3.338, -8.205], [-2.912, 6.818, -8.212], [-5.901, 1.19, -8.216], [-1.645, 4.651, -8.153], [-6.772, 4.672, -8.206], [-7.167, 3.356, -8.156], [-4.653, 3.393, -8.112], [-4.16, 4.617, -8.113], [-0.436, 6.948, -8.09], [-0.821, 1.062, -8.091], [-3.56, 1.756, -6.945], [-5.253, 6.254, -6.943], [-2.716, 6.212, -6.908], [-2.335, 2.671, -6.917], [-6.479, 5.339, -6.918], [-1.446, 5.322, -6.892], [-6.094, 1.798, -6.911], [-3.975, 5.342, -6.889], [-4.837, 2.672, -6.888], [-7.364, 2.688, -6.892], [-1.068, 1.775, -6.862], [-0.19, 6.237, -6.86], [-3.743, 0.882, -5.683], [-5.064, 0.01, -5.684], [-2.545, -0.004, -5.668], [-2.497, 3.562, -5.666], [-6.264, 0.892, -5.67], [-6.317, 4.446, -5.669], [-1.288, 4.443, -5.66], [-7.529, 3.57, -5.661], [-3.808, 4.454, -5.649], [-5.001, 3.56, -5.648], [-1.234, 0.89, -5.642], [-0.026, 7.126, -5.642], [-3.779, 1.78, -4.413], [-5.04, 6.233, -4.414], [-2.519, 6.225, -4.406], [-2.52, 2.665, -4.407], [-6.294, 5.342, -4.41], [-1.26, 5.338, -4.405], [0.003, 2.674, -4.406], [-6.294, 1.783, -4.407], [-3.781, 5.344, -4.402], [-5.036, 2.669, -4.402], [-1.258, 1.783, -4.398], [-7.553, 6.231, -4.399], [0.0, 0.0, -3.147], [-1.259, 4.451, -3.147], [0.0, 3.561, -3.147], [-1.259, 0.89, -3.147], [-5.036, 0.0, -3.147], [-6.294, 4.451, -3.147], [-5.036, 3.561, -3.147], [-6.294, 0.89, -3.147], [-2.518, 0.0, -3.147], [-3.777, 4.451, -3.147], [-2.518, 3.561, -3.147], [-3.777, 0.89, -3.147], [-6.294, 1.78, -1.888], [0.0, 6.231, -1.888], [-6.294, 5.341, -1.888], [0.0, 2.67, -1.888], [-3.777, 1.78, -1.888], [-5.036, 6.231, -1.888], [-3.777, 5.341, -1.888], [-5.036, 2.67, -1.888], [-1.259, 1.78, -1.888], [-2.518, 6.231, -1.888], [-1.259, 5.341, -1.888], [-2.518, 2.67, -1.888], [-5.036, 3.561, -0.629], [-6.294, 0.89, -0.629], [-5.036, 0.0, -0.629], [-6.294, 4.451, -0.629], [-2.518, 3.561, -0.629], [-3.777, 0.89, -0.629], [-2.518, 0.0, -0.629], [-3.777, 4.451, -0.629], [0.0, 3.561, -0.629], [-1.259, 0.89, -0.629], [0.0, 0.0, -0.629], [-1.259, 4.451, -0.629], [-3.777, 5.341, 0.629], [-5.036, 2.67, 0.629], [-3.777, 1.78, 0.629], [-5.036, 6.231, 0.629], [-1.259, 5.341, 0.629], [-2.518, 2.67, 0.629], [-1.259, 1.78, 0.629], [-2.518, 6.231, 0.629], [-6.294, 5.341, 0.629], [-7.553, 2.67, 0.629], [-6.294, 1.78, 0.629], [-7.553, 6.231, 0.629], [-2.518, 0.0, 1.888], [-3.777, 4.451, 1.888], [-2.518, 3.561, 1.888], [-3.777, 0.89, 1.888], [0.0, 0.0, 1.888], [-1.259, 4.451, 1.888], [0.0, 3.561, 1.888], [-1.259, 0.89, 1.888], [-5.036, 0.0, 1.888], [-6.294, 4.451, 1.888], [-5.036, 3.561, 1.888], [-6.294, 0.89, 1.888], [-1.259, 1.78, 3.147], [-2.518, 6.231, 3.147], [-1.259, 5.341, 3.147], [-2.518, 2.67, 3.147], [-6.294, 1.78, 3.147], [-7.553, 6.231, 3.147], [-6.294, 5.341, 3.147], [-7.553, 2.67, 3.147], [-3.777, 1.78, 3.147], [-5.036, 6.231, 3.147], [-3.777, 5.341, 3.147], [-5.036, 2.67, 3.147], [0.009, 3.562, 4.403], [-2.521, 0.002, 4.4], [-1.25, 4.453, 4.401], [-2.514, 3.565, 4.394], [-1.258, 0.892, 4.399], [-3.782, 0.89, 4.405], [-7.548, 0.004, 4.401], [-6.288, 0.89, 4.409], [-3.779, 4.45, 4.407], [-5.036, 3.561, 4.413], [-5.036, -0.003, 4.418], [-6.288, 4.454, 4.419], [-1.256, 1.782, 5.646], [-1.256, 5.348, 5.65], [-2.52, 2.678, 5.643], [-2.521, 6.233, 5.655], [-7.546, 2.675, 5.659], [-3.778, 1.779, 5.662], [-6.289, 1.781, 5.669], [-3.782, 5.345, 5.667], [-7.546, 6.235, 5.662], [-5.034, 2.671, 5.679], [-6.291, 5.344, 5.694], [-5.039, 6.229, 5.695], [-1.257, 0.878, 6.883], [-1.255, 4.456, 6.888], [-2.522, 3.578, 6.883], [-2.524, 7.118, 6.903], [-7.548, 3.571, 6.914], [-3.782, 0.884, 6.92], [-6.296, 0.892, 6.937], [-3.788, 4.464, 6.93], [-7.544, -0.01, 6.923], [-5.03, 3.561, 6.958], [-6.281, 4.453, 6.979], [-5.045, -0.001, 6.979], [-2.499, 2.682, 8.097], [-1.279, 1.778, 8.099], [-1.251, 5.338, 8.135], [-0.009, 2.67, 8.138], [-2.527, 6.226, 8.155], [-3.758, 1.781, 8.151], [-6.314, 1.797, 8.185], [-0.003, 6.213, 8.196], [-3.779, 5.349, 8.217], [-5.012, 2.654, 8.225], [-6.278, 5.337, 8.307], [-5.048, 6.238, 8.319], [-2.453, 3.562, 9.326], [-1.308, 0.89, 9.324], [-1.21, 4.465, 9.368], [-0.005, 3.514, 9.405], [-2.552, 7.09, 9.397], [-0.084, 0.001, 9.406], [-3.757, 0.933, 9.422], [-3.702, 4.435, 9.449], [-6.426, 0.951, 9.45], [-4.923, 3.502, 9.536], [-6.24, 4.292, 9.683], [-5.098, 0.205, 9.664], [-2.416, 2.658, 10.472], [-1.333, 1.777, 10.513], [-1.222, 5.38, 10.564], [-3.557, 1.841, 10.566], [-0.178, 2.618, 10.58], [-2.513, 6.118, 10.621], [-6.728, 1.691, 10.664], [-0.284, 6.431, 10.666], [-3.523, 5.141, 10.706], [-4.574, 2.742, 10.817], [-6.228, 4.622, 11.062], [-5.106, 0.003, 11.065], [-4.897, 5.642, 12.301], [-0.129, 4.311, 12.464], [-5.673, 1.557, 12.394], [-1.296, 0.219, 12.454], [-3.054, 3.226, 12.572], [-0.457, 2.2, 14.123], [-2.386, 5.251, 14.113], [-6.921, 6.45, 14.223], [-3.435, 1.046, 14.169], [-5.238, 3.694, 14.289], [-4.535, 5.921, 15.599], [-5.898, 1.53, 15.661], [-7.533, 4.364, 15.692], [-1.445, 0.156, 15.732], [-2.889, 3.084, 15.723], [-3.707, 0.976, 17.335], [-2.493, 5.265, 17.327], [-0.457, 2.194, 17.31], [-6.748, 6.47, 17.35], [-5.254, 3.732, 17.346], [-4.56, 5.882, 18.893], [-2.942, 3.056, 18.862], [-1.465, 0.162, 18.886], [-7.584, 4.412, 18.865], [-5.935, 1.583, 18.902], [-3.632, 0.964, 20.477], [-2.429, 5.178, 20.466], [-0.559, 2.256, 20.451], [-6.772, 6.51, 20.46], [-5.315, 3.742, 20.474]]}}], "notes_on_the_results": {"notes": ["the search could add or remove atoms at the chemical potentials given, as if from a reservoir, and the interface energy includes what that gained; had the two crystals been their only source, with pure elements left over, the same cells would give 4.52 J/m², or less if those elements reacted in turn"]}, "run_times": ["structure search with the learned potential PET-MAD, 2 runs (126 to 237 atoms): 956 to 1,637 s each on 16 vCPUs (AMD EPYC).", "r²SCAN relaxation in our DFT code (237 atoms): 672 s on 16 vCPUs (Intel Xeon).", "r²SCAN single point in our DFT code (237 atoms): 1,032 s on 16 vCPUs (AMD EPYC)."]}